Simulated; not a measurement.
{"what": "The passage of one Y atom through monolayer 1H-MoSe₂ with no defect.", "series": ["Metals through monolayer 1H-MoSe₂ with no defect (the metal changes)", "Y through openings in monolayer 1H-MoSe₂ (the opening changes)", "Y through sheets with no defect (the sheet changes)"], "method": "Plane-wave PAW DFT in our DFT code, with a smooth cutoff about 450 eV, Gaussian smearing of 0.01 eV, a dipole correction and a search for lower electronic states at each minimum and top. Structures, and every value that names no other method, are from r²SCAN+rVV10 on Γ alone, at its own lattice constant. The values of HSE06+rVV10, rev-vdW-DF2, RPBE are single points at those structures, and not their own minima or saddles. HSE06's rVV10 has our DFT code's own fitted damping. RPBE has no dispersion. Each value under energies includes the change that r²SCAN+rVV10 gave on a Γ-centred 3×3 k-mesh. The periodic cell is neutral, with one guest, and the sheet free-standing, with no substrate, metal film or field. Energies are static, with no zero-point or thermal terms, and with collinear spin and no spin–orbit coupling.", "search": "The learned potential PET-MAD-S 1.6 proposed the structures: it dropped the atom on up to ten spots of each face (or of one, where they're alike) and put it at 16 random places in the sheet, all within 2.5 Å of the cell's middle, and relaxed 13 ways through, of which 2 had their minima relaxed in DFT. The minima and tops given here were then relaxed in r²SCAN+rVV10, with every atom free and the cell fixed, the tops by a climbing elastic band. The atom was also dropped on any of the usual sites that those lacked in r²SCAN+rVV10 itself. The path is the lowest over all those hops, which may be joined through copies by symmetry. Hops that looked far lower than the highest weren't climbed. No path was tried on which the atom stays behind in place of one of the sheet's, so a lower route may exist. The landings and the path were chosen on the coarser k-mesh. In choosing the deepest minimum, two more within 0.15 eV of the lowest were also compared on the finer one.", "lab_check": "The barriers are unchecked, as we found no measured one for a metal's passage through a known opening. Against related measurements, mostly on supported sheets or bulk crystals, r²SCAN+rVV10 missed two of our marks. Taking a top under the free atom's energy plus 0.3 eV as passable, it gave 4 of 5 reported outcomes (3 of them inferred with DFT's help), but not the only one that was blocked, Au at bilayer silica. For K on graphene it gave a binding 46% (0.46 eV) stronger, and a height just over 7% lower, than those on graphite, against marks of 25% and 7%. It met our marks on 6 bond lengths in graphene's holes (1.2% off on average; 4 are EXAFS fits of N-doped carbon powders) and on adatoms' sites and magnetism (5 of 6 right, but not Co's site).", "known_errors": "The search can miss a lower path or minimum. A second one, with other random starts and twice the effort, moved 5 of 58 random cases' barriers by over 0.1 eV: one down by 0.4 eV (53%), and four up by 8 to 14%. Another learned potential led DFT to a barrier over 0.1 eV lower in 2 of 27 (by 4 to 5%), and to such a deeper minimum in 1 of 28 (by 7% of its binding). Cells about twice as large moved 10 barriers by 0.05 eV on average (1.5% of their mean, but 45% of the smallest), and their binding energies by up to 7%, though the cases that depend most on the k-mesh weren't among them. In 4 cases VASP, on the same structures, differed by up to 0.02 eV in the barrier (at most 8%) and up to 0.13 eV in the binding energy (29% of that one).", "definitions": "A minimum counts if the guest has pulled none of the sheet's atoms from its place, or else only where no other was found. A landing is the lowest such one that an atom dropped from that side relaxed into, which can lie within the sheet, or at which the proposed paths stopped at over 2.2 Å from the middle on that side, if the way from there has the same top. A barrier is the path's top over that landing, so it leaves out the energy to get away again afterwards. The binding energy is the free atom's and the empty sheet's, less that of the deepest minimum that counts, which needn't lie on the path. A height is over the sheet's middle plane, as that lies about the atom. The solid metal is hcp Y.", "empty_sheet": {"cell": "Mo27Se54", "unstrained_lattice_constant_A": 3.304, "faces_are_alike": true, "widest_straight_channel_radius_to_the_nuclei_A": 1.91, "cell_moment_muB": {"r²SCAN+rVV10": 0.0, "HSE06+rVV10": 0.0, "rev-vdW-DF2": 0.0, "RPBE": 0.0}, "highest_filled_and_lowest_empty_level_from_the_upper_vacuum_eV": {"r²SCAN+rVV10": [-5.58, -4.01], "HSE06+rVV10": [-5.81, -3.87]}}, "free_atom_moment_muB": {"r²SCAN+rVV10": 1.0, "HSE06+rVV10": 1.0, "rev-vdW-DF2": 1.0, "RPBE": 1.0}, "outcome": "In r²SCAN+rVV10 the cell's moment is 3 μB at the upper landing and 1 at the top, so the barrier assumes that the spin changes freely on the way.", "energies": {"barrier_from_above_eV": {"r²SCAN+rVV10": 1.8, "HSE06+rVV10": 1.16, "rev-vdW-DF2": 1.87, "RPBE": 2.12}, "binding_energy_eV": {"r²SCAN+rVV10": 2.16, "HSE06+rVV10": 2.08, "rev-vdW-DF2": 2.04, "RPBE": 1.4}, "top_over_the_free_atom_eV": {"r²SCAN+rVV10": -0.35, "HSE06+rVV10": -0.92, "rev-vdW-DF2": -0.17, "RPBE": 0.72}, "deepest_minimum_over_the_solid_metal_eV": {"r²SCAN+rVV10": 2.18}, "top_over_the_solid_metal_eV": {"r²SCAN+rVV10": 3.98}}, "agreement": {"barrier_from_above": "The 4 functionals span 0.96 eV (53% of r²SCAN+rVV10's value), and agree on the sign.", "binding_energy": "The 4 functionals span 0.76 eV (35% of r²SCAN+rVV10's value), and agree on the sign.", "top_over_the_free_atom": "The 4 functionals span 1.64 eV (469% of r²SCAN+rVV10's value), and differ in sign."}, "rates": {"about": "log₁₀ of the passages a second of an atom at the upper landing, by Arrhenius's law with an assumed, and not calculated, attempt frequency of 10¹³ per second. It leaves out getting away on the far side, and the atom's leaving by easier ways.", "at_100_C": {"r²SCAN+rVV10": -11.3, "HSE06+rVV10": -2.7, "rev-vdW-DF2": -12.3, "RPBE": -15.6, "spread_in_decades": 13.0}, "at_400_C": {"r²SCAN+rVV10": -0.5, "HSE06+rVV10": 4.3, "rev-vdW-DF2": -1.0, "RPBE": -2.9, "spread_in_decades": 7.2}}, "landing_from_above": {"height_A": 3.59, "nearest_neighbours_A": {"Se": [2.75, 2.75, 2.75], "Mo": [3.58]}, "guest_hirshfeld_moment_muB": 1.29, "guest_bader_charge_e": 1.16, "largest_move_of_a_sheet_atom_A": 0.07, "cell_moment_muB": {"r²SCAN+rVV10": 3.0, "HSE06+rVV10": 3.0, "rev-vdW-DF2": 3.0, "RPBE": 3.0}, "highest_filled_and_lowest_empty_level_from_the_upper_vacuum_eV": {"r²SCAN+rVV10": [-3.85, -3.63], "HSE06+rVV10": [-3.98, -3.54]}}, "top_of_the_path": {"height_A": 1.03, "nearest_neighbours_A": {"Se": [2.51, 2.72, 2.75, 2.75], "Mo": [2.73, 3.1, 3.1]}, "guest_hirshfeld_moment_muB": 0.13, "guest_bader_charge_e": 1.64, "sheet_bonds_opened": ["Mo–Se from 2.53 to 5.23 Å", "Mo–Se from 2.53 to 3.77 Å"], "sheet_bonds_made": ["Mo–Se from 4.16 to 2.61 Å", "Mo–Se from 4.16 to 2.66 Å"], "largest_move_of_a_sheet_atom_A": 1.66, "cell_moment_muB": {"r²SCAN+rVV10": 1.0, "HSE06+rVV10": 1.0, "rev-vdW-DF2": 1.0, "RPBE": 1.0}, "highest_filled_and_lowest_empty_level_from_the_upper_vacuum_eV": {"r²SCAN+rVV10": [-4.98, -4.33], "HSE06+rVV10": [-5.32, -4.18]}, "energy_of_bending_the_sheet_alone_eV": 6.87}, "path": {"about": "From above to below, in r²SCAN+rVV10, without the finer mesh. Energies count from the landing from above, and the images' include the smearing's entropy.", "steps": [{"minimum_eV": 0.0, "height_A": 3.59, "nearest_neighbours_A": {"Se": [2.75, 2.75, 2.75], "Mo": [3.58]}}, {"hop": "climbed", "top_eV": 1.4, "images_height_A": [3.59, 3.29, 2.94, 2.58, 2.21, 1.85], "images_eV": [0.0, 0.3, 0.37, 0.89, 1.4, 1.36], "images_cell_moment_muB": [3.0, 3.0, 1.0, 1.0, 1.0, 1.0]}, {"minimum_eV": 1.36, "height_A": 1.85, "nearest_neighbours_A": {"Se": [2.52, 2.66, 2.66, 2.9], "Mo": [2.86, 3.47, 3.47]}}, {"hop": "climbed", "top_eV": 1.74, "images_height_A": [1.85, 1.03, 0.63, 0.26, 0.0], "images_eV": [1.36, 1.74, 1.64, 1.46, 1.4], "images_cell_moment_muB": [1.0, 1.0, 1.0, 1.0, 1.0]}, {"minimum_eV": 1.4, "height_A": 0.0, "nearest_neighbours_A": {"Mo": [2.53, 2.97, 2.97, 3.45, 3.45], "Se": [2.59, 2.59, 3.0, 3.0, 3.0, 3.0]}}, {"hop": "a copy of another by symmetry", "top_eV": 1.74, "images_height_A": [-0.0, -0.26, -0.63, -1.03, -1.85], "images_eV": [1.4, 1.46, 1.64, 1.74, 1.36], "images_cell_moment_muB": [1.0, 1.0, 1.0, 1.0, 1.0]}, {"minimum_eV": 1.36, "height_A": -1.85, "nearest_neighbours_A": {"Se": [2.52, 2.66, 2.66, 2.9], "Mo": [2.86, 3.47, 3.47]}}, {"hop": "a copy of another by symmetry", "top_eV": 1.4, "images_height_A": [-1.85, -2.21, -2.58, -2.94, -3.29, -3.59], "images_eV": [1.36, 1.4, 0.89, 0.37, 0.3, 0.0], "images_cell_moment_muB": [1.0, 1.0, 1.0, 1.0, 3.0, 3.0]}, {"minimum_eV": 0.0, "height_A": -3.59, "nearest_neighbours_A": {"Se": [2.75, 2.75, 2.75], "Mo": [3.58]}}], "higher_paths_tops_eV": [2.66]}, "structures": {"about": "Cartesian positions in Å, from r²SCAN+rVV10, of the guest and of 24 of the sheet's atoms about its way.", "cell": [[14.866, 8.583, 0.0], [-14.866, 8.583, 0.0], [0.0, 0.0, 17.0]], "empty": ["Mo 4.96 -0.95 0.00", "Mo 3.30 1.91 0.00", "Mo 0.00 1.91 0.00", "Se 1.65 0.95 1.66", "Se 1.65 0.95 -1.66", "Se 0.00 3.81 1.66", "Se 0.00 3.81 -1.66", "Se -1.65 -4.77 1.66", "Se -1.65 -4.77 -1.66", "Mo 0.00 -3.81 0.00", "Se 1.65 -4.77 1.66", "Se 1.65 -4.77 -1.66", "Mo -1.65 -0.95 0.00", "Se 0.00 -1.91 1.66", "Se 0.00 -1.91 -1.66", "Mo 3.30 -3.81 0.00", "Mo 1.65 -0.95 0.00", "Se 3.30 -1.91 1.66", "Se 3.30 -1.91 -1.66", "Se -3.30 -1.91 1.66", "Se -3.30 -1.91 -1.66", "Mo -3.30 1.91 0.00", "Se -1.65 0.95 1.66", "Se -1.65 0.95 -1.66"], "landing_from_above": ["Y 1.65 -0.95 3.64", "Mo 4.97 -0.93 0.00", "Mo 3.34 1.91 0.00", "Mo -0.03 1.91 0.00", "Se 1.65 1.00 1.71", "Se 1.65 0.94 -1.62", "Se -0.01 3.83 1.66", "Se 0.00 3.81 -1.66", "Se -1.66 -4.78 1.66", "Se -1.65 -4.77 -1.66", "Mo 0.01 -3.84 0.00", "Se 1.65 -4.78 1.68", "Se 1.65 -4.78 -1.67", "Mo -1.67 -0.93 0.00", "Se -0.04 -1.93 1.71", "Se 0.01 -1.90 -1.62", "Mo 3.29 -3.84 0.00", "Mo 1.65 -0.95 0.06", "Se 3.34 -1.93 1.71", "Se 3.29 -1.90 -1.62", "Se -3.32 -1.90 1.66", "Se -3.30 -1.91 -1.66", "Mo -3.30 1.91 0.00", "Se -1.66 0.96 1.68", "Se -1.66 0.96 -1.67"], "top_of_the_path": ["Y 1.03 -1.31 1.28", "Mo 5.34 -1.19 -0.09", "Mo 3.29 2.36 -0.09", "Mo -0.05 1.99 0.08", "Se 1.77 1.30 1.73", "Se 1.62 1.11 -1.64", "Se 0.01 3.94 1.67", "Se -0.02 3.82 -1.65", "Se -1.90 -5.01 1.76", "Se -1.69 -4.77 -1.57", "Mo -0.18 -3.99 0.28", "Se 1.67 -4.81 1.80", "Se 1.54 -4.70 -1.49", "Mo -1.89 -1.02 0.28", "Se -0.88 -2.42 2.47", "Se -0.04 -1.93 -1.14", "Mo 3.35 -3.90 0.08", "Mo 3.09 -0.12 -0.05", "Se 3.66 -1.98 1.73", "Se 3.42 -2.01 -1.64", "Se -3.64 -2.00 1.76", "Se -3.32 -1.94 -1.57", "Mo -3.30 1.88 0.06", "Se -1.68 0.99 1.80", "Se -1.65 0.83 -1.49"]}, "run_times": ["relaxation with r²SCAN+rVV10 in our DFT code (3 atoms): 7 s on 8 vCPUs (AMD EPYC).", "starting structures, relaxed by the learned potential PET-MAD-S 1.6 (81 atoms): 41 s on 4 vCPUs (AMD EPYC).", "r²SCAN+rVV10 relaxations in our DFT code, with searches for lower electronic states, 11 runs (81 to 82 atoms): 140 to 1,615 s each on 16 vCPUs (AMD EPYC, Intel Xeon).", "a search for resting places and paths, by the learned potential PET-MAD-S 1.6 (82 atoms): 1,054 s on 8 vCPUs (Intel Xeon).", "r²SCAN+rVV10 climbing elastic band in our DFT code, with a search for lower electronic states at its top, 5 runs (82 atoms): 992 to 3,161 s each on 16 vCPUs (AMD EPYC).", "single points in our DFT code, with searches for lower electronic states, by r²SCAN+rVV10, rev-vdW-DF2, RPBE, 6 runs (1 to 82 atoms): 77 to 3,064 s each on 16 vCPUs (AMD EPYC, AMD EPYC 9755, Intel Xeon, Intel Xeon 6975P-C).", "HSE06+rVV10 single point in our DFT code, started from r²SCAN+rVV10's, with searches for lower electronic states, 3 runs (1 to 82 atoms): 18 to 90 s each on one H200.", "single points in our DFT code, with searches for lower electronic states, by r²SCAN+rVV10 (81 atoms): 645 s on 16 vCPUs (Intel Xeon).", "HSE06+rVV10 single point in our DFT code, started from r²SCAN+rVV10's, with searches for lower electronic states (81 atoms): 45 s on one H100.", "r²SCAN+rVV10 relaxation of the solid metal in our DFT code (2 atoms): 39 s on 8 vCPUs (AMD EPYC)."]}